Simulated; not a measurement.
{"formula": "Al4C3", "space_group": "R-3m", "property": "self-trapping of a carrier as a small polaron", "of": {"carrier": "hole"}, "method": {"name": "r²SCAN supercell at one k-point, searched from several distortions in PBEsol, with the carrier's self-interaction avoided by taking its energy from an orbital of the distorted, neutral cell and its forces from a run with a twentieth of it", "program": "VASP 6.6.1, with our DFT code for the permittivities", "known_error": "In 34 cases in oxides and halides, of which only three were free holes, it agreed with measurement on whether a carrier traps itself."}, "notes": ["A starting distortion around a single atom was calculated for C, and for no other element.", "The remaining notes are on the crystal's structure and ground state.", "The gap in r²SCAN is typically 20 to 30% too narrow, by our tests."], "values": {"trapping_energy_eV": 0.0}, "structure": {"cell": {"a": 3.337, "c": 24.948}, "sites": [["Al", "6c", 0, 0, 0.1301], ["Al", "6c", 0, 0, 0.2935], ["C", "3a", 0, 0, 0], ["C", "6c", 0, 0, 0.2168]], "relaxed_in": "r²SCAN", "starting_structure": "a measured one from the Crystallography Open Database"}, "ground_state": {"method": "r²SCAN", "program": "our DFT code", "energy_above_hull_meV_per_atom": 0, "magnetic_order": "none"}, "notes_on_the_results": {"notes": ["The supercell has 63 atoms, and its images lie 9.8 Å apart. In that cell, at one k-point, VASP relaxed two starting distortions with PBEsol, in which none bound the hole, and then the likeliest of them with r²SCAN. In r²SCAN, at that k-point, the undistorted cell's highest filled orbital is 89% on C and 11% on Al, counting only what lies within spheres about the atoms.", "No self-trapped hole was found. From the likeliest starting structure it spread through the cell in both functionals, even when the forces that it exerts on the atoms were artificially increased. So the trapping energy is given as 0. A large polaron, wider than the cell, isn't ruled out."]}, "run_times": {"this_property": ["Our DFT code, r²SCAN single point (7 atoms, 121 k-points): 3 s on 4 vCPUs (AMD EPYC).", "Our DFT code, r²SCAN DFPT Γ-point phonons, permittivity and Born charges with their ground state (7 atoms, 256 k-points, 256-point k-mesh for the field's response in a reduced basis): 94 s on 16 vCPUs (Intel Xeon).", "pydefect, finite-size charge corrections, 2 runs: 2 s each on 4 vCPUs."]}}